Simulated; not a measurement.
{"formula": "Ba6Ag16N", "space_group": "Im-3m", "property": "relaxed structure and formation energy", "method": {"name": "r²SCAN", "program": "dft", "known_error": "On alloys and other crystals with few anions or none in our tests, it missed measured formation enthalpies by 0.05 eV per atom and volumes by 1.5% on average. Its competing phases and elements may have used any of our builds. Put on one zero, their energies agreed within 0.13 meV per atom in nine of ten, but about one magnetic run in fifty ended in another state."}, "notes": ["A learned potential took the relaxation's first steps, and DFT finished it. No distortion of lower symmetry was looked for, except any that an order of spins or orbitals brings, so the crystal may be unstable against one.", "The hull is built from a list of measured and predicted phases of these elements, in the same method. Most of those were relaxed by a learned potential and then loosely by DFT, which in a few left the potential's cell as it was.", "In our tests the cohesive energies of 22 transition metals missed by 0.4 eV per atom on average, and a compound carries its elements' errors in proportion.", "The states at the Fermi level are averaged over about 0.1 eV.", "A label such as Ag1 counts that element's sites, in the structure's order.", "The formation energy is relative to bcc Ba, fcc Ag and N₂ molecules.", "Our list of phases has no other structure of this formula, so none was compared."], "values": {"formation_energy_eV_per_atom": -0.245, "energy_above_hull_meV_per_atom": 16, "cohesive_energy_eV_per_atom": 2.98, "band_gap_eV": 0.0, "states_at_fermi_level_per_eV_per_atom": 0.29, "unenhanced_sommerfeld_coefficient_mJ_per_K2_per_mol_of_atoms": 0.69, "density_g_per_cm3": 7.76, "volume_Å3_per_atom": 23.86, "magnetic_order": "none", "dimensions_of_bonding": 3, "is_polar": false, "nearest_neighbours_Å": {"Ba–N": 2.77, "Ag–Ag": 2.85}, "neighbours": {"Ba": "1 N at 2.77 Å and 12 Ag (4 at 3.42, 4 at 3.49 and 4 at 3.65 Å)", "Ag1": "6 Ag at 2.85 Å and 6 Ba at 3.65 Å [icosahedron]", "Ag2": "8 Ag (2 at 2.85, 4 at 2.98 and 2 at 3.45 Å) and 4 Ba (2 at 3.42 and 2 at 3.49 Å)", "N": "6 Ba at 2.77 Å [NBa₆ octahedron]"}, "shortest_distances_of_other_pairs_Å": {"Ba–Ba": 3.91}, "lowest_mixture_of_other_formulas": [{"formula": "BaAg2", "space_group": "P6/mmm", "share_of_atoms": 0.5, "formation_energy_eV_per_atom": -0.291, "structure_is_from": "the Materials Project"}, {"formula": "BaAg5", "space_group": "P6/mmm", "share_of_atoms": 0.435, "formation_energy_eV_per_atom": -0.164, "structure_is_from": "the Materials Project"}, {"formula": "BaN2", "space_group": "C2/c", "share_of_atoms": 0.065, "formation_energy_eV_per_atom": -0.68, "structure_is_from": "the Materials Project"}], "energy_above_that_mixture_meV_per_atom": 16}, "structure": {"cell": {"a": 10.316}, "sites": [["Ba", "12e", 0.2683, 0, 0], ["Ag", "8c", 0.25, 0.25, 0.25], ["Ag", "24h", 0, 0.3325, 0.3325], ["N", "2a", 0, 0, 0]], "relaxed_in": "r²SCAN", "before_relaxation": {"source": "a guess, made by putting other elements into another crystal's structure, and relaxing or resizing it with learned potentials", "space_group": "Im-3m", "cell": {"a": 10.285}, "sites": [["Ba", "12e", 0.2662, 0, 0], ["Ag", "8c", 0.25, 0.25, 0.25], ["Ag", "24h", 0, 0.3371, 0.3371], ["N", "2a", 0, 0, 0]]}}, "notes_on_the_results": {"notes": ["The BaAg₂ in the mixture lies 7 meV per atom below a measured form, which is in space group Imma (COD 2009180).", "The relaxed crystal is itself among the listed phases, one built by analogy with a form of Ca₆Ag₁₆N.", "No lower state came from starting with parallel spins."]}, "run_times": {"relaxation_and_ground_state": ["The learned potential PET-MAD, first guess at the structure, which DFT may not use (23 atoms): 12 s on 4 vCPUs (AMD EPYC).", "r²SCAN single point, 4 runs (23 atoms): from 15 s (3×3×3 k-mesh, spin-polarised) to 57 s (4×4×4 k-mesh, spin-polarised, light settings) on 4 vCPUs, summing to 2.1 min.", "r²SCAN single point (23 atoms, 6×6×6 k-mesh): 15 s on 16 vCPUs (Intel Xeon).", "r²SCAN relaxation (23 atoms, 5×5×5 k-mesh, 5 steps): 17 s on 16 vCPUs (Intel Xeon).", "r²SCAN single point with band energies (23 atoms, 5×5×5 k-mesh, bands at 29 k-points): 16 s on 16 vCPUs (Intel Xeon).", "Together these used 22 vCPU-minutes."]}}